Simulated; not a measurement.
{"pair": "Al–Ru", "atomic_numbers": [13, 44], "series": ["Short-range repulsion between Al and another atom", "Short-range repulsion between Ru and another atom"], "about": "The energy of two neutral atoms as they're pushed together, over that of the separate atoms in the same method. It sets how an ion scatters and slows in plasma etching, sputtering and implantation. Each value is that of the lowest electronic state found with the nuclei at rest. A real collision can be too fast to stay in that state, and can eject electrons, and in a solid the neighbours change the last few eV.", "method": "All-electron calculations in PySCF, spin-unrestricted, with scalar relativity (spin-free X2C), Gaussian nuclei, density fitting and no spin–orbit coupling. The basis is Dyall's uncontracted all-electron triple-zeta one, to which we added even-tempered diffuse functions, and d and f functions in its gaps. It has no counterpoise correction. Of the functionals, r²SCAN is the main one, and only ωB97M-V has a term for dispersion.", "search": "At each distance r²SCAN searched the spins and the numbers of filled σ, π, δ and φ orbitals, in the like double-zeta basis, with real orbitals and the symmetry C2v. It moved one electron at a time, tried the neighbouring distances' configurations and orbitals, and tried opposite spins on the two atoms. The other methods ranked up to twelve of its configurations within 2 eV of its lowest, in that basis. Its own lowest few and each of theirs were then run in the triple-zeta basis, where each method gives its lowest. They all start from r²SCAN's orbitals, so they can miss a state that it puts higher or lacks, as where Hartree–Fock would part the two spins further, or slide into another of the same symmetry. No solution's stability was tested, so one may be a saddle point, and too high. For each free atom, up to eight within 2 eV were run in every method. A d-block atom was also run from every high-spin filling of its s and d orbitals, and of their hybrids. Under about 100 eV, Hartree–Fock then made a like search of its own for the pair, and gives the lower of its two results. MP2 and CCSD(T) weren't run on that search's states.", "correlated_methods": "CCSD(T) is unrestricted MP2 in the triple-zeta basis, plus the difference between CCSD(T) and MP2 in the double-zeta one, without its highest empty orbitals. For the pair it's the lowest over the configurations that are lowest in r²SCAN, ωB97M-V or MP2. A run with an amplitude over 0.6 has broken down, and isn't counted, for the pair or for an atom. CCSD(T) also needs the same Hartree–Fock determinant in both bases. So under 100 eV it isn't given where a jump in the difference between their MP2 correlation energies suggests otherwise, as at about 0.2% of points. MP2 and CCSD(T) correlate the outer 27 of the 57 electrons, and are given only at distances where a gap still lies between those and the rest. In MP2 tests of four heavy pairs that freeze shallow shells, that raised the repulsion by up to 4% at 20 to 110 eV, and by up to 16% at a few eV.", "formulas": "ZBL, Kr–C and Molière aren't calculations of this pair. They're the general screened Coulomb formulas that simulators of sputtering and implantation use, with the last two on Firsov's screening length, as in SDTrimSP's manual (Mutzke et al., report IPP 2019-02).", "numerical_checks": "A sample of 89 pairs was searched again, about twice as widely. Atoms with open d shells are the hardest to search, and there is one such atom in 39 of those pairs, and two in 14. Of the sample's 1845 distances, the second search was over 0.05 eV lower at 5 (at worst by 0.08 eV, for Mg–La at 2.2 Å, or 4% of its energy of 2.11 eV), and the first at 4 (at worst by 0.12 eV, for Br–Zr at 2 Å, or 7.1% of its energy of -1.67 eV). At 24 test geometries of 12 pairs, a much finer grid, exact integrals on the same density, and dropping fewer nearly dependent functions each moved r²SCAN's repulsion by at most 0.004 eV, and at most 0.7%.", "lab_check": "This sort of pair hasn't been checked against measurements, which we have only for pairs of noble gases. Pairs of noble gases missed our check against 26 curves of 14 pairs, which were fitted to the scattering of fast beams between 1954 and 1974, and mostly come from one review (Leonas, Sov. Phys. Usp. 15, 266 (1973)). At the middles of those curves, from 0.4 to 78 eV, r²SCAN's closest approach is off by a mean 5.4% (the mark was 5%, the signed mean is +3.7% and the worst 13%), CCSD(T)'s by 5.4% and the ZBL formula's by 9.7%. In its changes between pairs, of a mean 0.61 Å, r²SCAN is off by 21% (the mark was a third), with the right sign in 219 of the 222 over 0.1 Å.", "doubts": ["Some of these results are doubtful; see the notes after them."], "free_atoms_in_r²SCAN": {"Al": {"spin": 1, "highest_filled_level_eV": -3.33}, "Ru": {"spin": 4, "highest_filled_level_eV": -4.29}}, "energies_eV": [{"distance_Å": 0.2, "r²SCAN": 10432.0, "LDA": 10414.0, "PBE0": 10428.8, "ωB97M-V": 10433.1, "Hartree–Fock": 10443.2, "MP2": 10438.3, "CCSD(T)": 10439.7, "ZBL": 10334.7, "Kr–C": 10200.4, "Molière": 9903.4}, {"distance_Å": 0.25, "r²SCAN": 6392.9, "LDA": 6378.7, "PBE0": 6390.6, "ωB97M-V": 6393.9, "Hartree–Fock": 6400.6, "MP2": 6396.4, "CCSD(T)": 6397.6, "ZBL": 6386.4, "Kr–C": 6359.1, "Molière": 6305.6}, {"distance_Å": 0.3, "r²SCAN": 4180.6, "LDA": 4168.2, "PBE0": 4178.8, "ωB97M-V": 4181.5, "Hartree–Fock": 4187.6, "MP2": 4183.2, "CCSD(T)": 4184.4, "ZBL": 4176.1, "Kr–C": 4194.9, "Molière": 4287.4}, {"distance_Å": 0.35, "r²SCAN": 2895.2, "LDA": 2884.0, "PBE0": 2893.9, "ωB97M-V": 2896.2, "Hartree–Fock": 2902.7, "MP2": 2897.8, "CCSD(T)": 2899.0, "ZBL": 2847.8, "Kr–C": 2880.3, "Molière": 3051.8}, {"distance_Å": 0.4, "r²SCAN": 2082.9, "LDA": 2072.5, "PBE0": 2081.8, "ωB97M-V": 2083.5, "Hartree–Fock": 2091.8, "MP2": 2085.1, "CCSD(T)": 2086.4, "ZBL": 2006.7, "Kr–C": 2038.6, "Molière": 2244.4}, {"distance_Å": 0.45, "r²SCAN": 1501.6, "LDA": 1493.3, "PBE0": 1500.6, "ωB97M-V": 1502.0, "Hartree–Fock": 1507.9, "MP2": 1502.4, "CCSD(T)": 1503.5, "ZBL": 1451.9, "Kr–C": 1478.2, "Molière": 1690.3}, {"distance_Å": 0.5, "r²SCAN": 1092.3, "LDA": 1085.5, "PBE0": 1091.6, "ωB97M-V": 1092.6, "Hartree–Fock": 1097.2, "MP2": 1092.2, "CCSD(T)": 1093.2, "ZBL": 1073.6, "Kr–C": 1093.6, "Molière": 1295.7}, {"distance_Å": 0.6, "r²SCAN": 618.1, "LDA": 613.0, "PBE0": 617.9, "ωB97M-V": 618.5, "Hartree–Fock": 622.8, "MP2": 617.6, "CCSD(T)": 618.4, "ZBL": 617.9, "Kr–C": 628.3, "Molière": 790.4}, {"distance_Å": 0.7, "r²SCAN": 376.2, "LDA": 371.8, "PBE0": 376.0, "ωB97M-V": 376.4, "Hartree–Fock": 380.4, "MP2": 376.5, "CCSD(T)": 376.9, "ZBL": 374.6, "Kr–C": 379.8, "Molière": 498.9}, {"distance_Å": 0.8, "r²SCAN": 237.1, "LDA": 233.1, "PBE0": 236.8, "ωB97M-V": 237.0, "Hartree–Fock": 241.4, "MP2": 236.9, "CCSD(T)": 237.6, "ZBL": 236.0, "Kr–C": 238.6, "Molière": 322.3}, {"distance_Å": 0.9, "r²SCAN": 150.7, "LDA": 147.1, "PBE0": 150.6, "ωB97M-V": 150.8, "Hartree–Fock": 155.0, "MP2": 150.4, "CCSD(T)": 151.2, "ZBL": 153.2, "Kr–C": 154.4, "Molière": 211.7}, {"distance_Å": 1.0, "r²SCAN": 94.7, "LDA": 91.49, "PBE0": 94.65, "ωB97M-V": 94.83, "Hartree–Fock": 99.14, "MP2": 94.21, "CCSD(T)": 95.05, "ZBL": 101.9, "Kr–C": 102.3, "Molière": 140.8}, {"distance_Å": 1.1, "r²SCAN": 59.07, "LDA": 56.29, "PBE0": 59.16, "ωB97M-V": 59.17, "Hartree–Fock": 63.38, "MP2": 58.5, "CCSD(T)": 59.37, "ZBL": 69.15, "Kr–C": 68.95, "Molière": 94.64}, {"distance_Å": 1.2, "r²SCAN": 36.76, "LDA": 34.3, "PBE0": 36.93, "ωB97M-V": 36.78, "Hartree–Fock": 41.08, "MP2": 36.04, "CCSD(T)": 37.01, "ZBL": 47.77, "Kr–C": 47.14, "Molière": 64.14}, {"distance_Å": 1.3, "r²SCAN": 22.78, "LDA": 20.59, "PBE0": 22.96, "ωB97M-V": 22.68, "Hartree–Fock": 26.74, "MP2": 21.99, "CCSD(T)": 22.94, "ZBL": 33.54, "Kr–C": 32.58, "Molière": 43.77}, {"distance_Å": 1.4, "r²SCAN": 13.49, "LDA": 11.58, "PBE0": 13.75, "ωB97M-V": 13.36, "Hartree–Fock": 17.33, "MP2": 12.67, "CCSD(T)": 13.62, "ZBL": 23.89, "Kr–C": 22.71, "Molière": 30.05}, {"distance_Å": 1.5, "r²SCAN": 7.444, "LDA": 5.674, "PBE0": 7.684, "ωB97M-V": 7.243, "Hartree–Fock": 11.31, "MP2": 6.575, "CCSD(T)": 7.54, "ZBL": 17.24, "Kr–C": 15.95, "Molière": 20.74}, {"distance_Å": 1.6, "r²SCAN": 3.554, "LDA": 1.89, "PBE0": 3.784, "ωB97M-V": 3.319, "Hartree–Fock": 7.254, "MP2": 2.686, "CCSD(T)": 3.626, "ZBL": 12.61, "Kr–C": 11.27, "Molière": 14.38}, {"distance_Å": 1.8, "r²SCAN": -0.547, "LDA": -2.051, "PBE0": -0.28, "ωB97M-V": -0.715, "Hartree–Fock": 2.682, "MP2": -1.403, "ZBL": 6.964, "Kr–C": 5.701, "Molière": 6.986}, {"distance_Å": 2.0, "r²SCAN": -2.081, "LDA": -3.442, "PBE0": -1.845, "ωB97M-V": -2.07, "Hartree–Fock": 0.852, "MP2": -2.18, "CCSD(T)": -1.906, "ZBL": 3.999, "Kr–C": 2.926, "Molière": 3.437}], "closest_approach": {"about": "The turning point of a head-on collision with that energy in the centre-of-mass frame, by interpolating each method's energies.", "values": [{"energy_eV": 1, "distance_Å": {"r²SCAN": 1.701, "LDA": 1.632, "PBE0": 1.714, "ωB97M-V": 1.689, "Hartree–Fock": 1.974, "MP2": 1.656, "CCSD(T)": 1.715, "ZBL": 2.553, "Kr–C": 2.329, "Molière": 2.355}, "formulas'_errors_in_%_of_r²SCAN's_distance": {"ZBL": 50.1, "Kr–C": 36.9, "Molière": 38.5}, "of_the_methods_but_Hartree–Fock": {"spread_in_%_of_r²SCAN's_distance": 4.9, "against_ZBL": "all stop the atoms closer together"}}, {"energy_eV": 3, "distance_Å": {"r²SCAN": 1.619, "LDA": 1.565, "PBE0": 1.627, "ωB97M-V": 1.611, "Hartree–Fock": 1.779, "MP2": 1.59, "CCSD(T)": 1.622, "ZBL": 2.109, "Kr–C": 1.992, "Molière": 2.039}, "formulas'_errors_in_%_of_r²SCAN's_distance": {"ZBL": 30.3, "Kr–C": 23.1, "Molière": 26.0}, "of_the_methods_but_Hartree–Fock": {"spread_in_%_of_r²SCAN's_distance": 3.8, "against_ZBL": "all stop the atoms closer together"}}, {"energy_eV": 10, "distance_Å": {"r²SCAN": 1.452, "LDA": 1.423, "PBE0": 1.457, "ωB97M-V": 1.45, "Hartree–Fock": 1.528, "MP2": 1.439, "CCSD(T)": 1.454, "ZBL": 1.676, "Kr–C": 1.635, "Molière": 1.7}, "formulas'_errors_in_%_of_r²SCAN's_distance": {"ZBL": 15.4, "Kr–C": 12.6, "Molière": 17.1}, "of_the_methods_but_Hartree–Fock": {"spread_in_%_of_r²SCAN's_distance": 2.3, "against_ZBL": "all stop the atoms closer together"}}, {"energy_eV": 30, "distance_Å": {"r²SCAN": 1.243, "LDA": 1.227, "PBE0": 1.244, "ωB97M-V": 1.243, "Hartree–Fock": 1.273, "MP2": 1.238, "CCSD(T)": 1.244, "ZBL": 1.332, "Kr–C": 1.323, "Molière": 1.4}, "formulas'_errors_in_%_of_r²SCAN's_distance": {"ZBL": 7.2, "Kr–C": 6.4, "Molière": 12.7}, "of_the_methods_but_Hartree–Fock": {"spread_in_%_of_r²SCAN's_distance": 1.4, "against_ZBL": "all stop the atoms closer together"}}, {"energy_eV": 100, "distance_Å": {"r²SCAN": 0.988, "LDA": 0.981, "PBE0": 0.988, "ωB97M-V": 0.989, "Hartree–Fock": 0.998, "MP2": 0.987, "CCSD(T)": 0.989, "ZBL": 1.005, "Kr–C": 1.006, "Molière": 1.086}, "formulas'_errors_in_%_of_r²SCAN's_distance": {"ZBL": 1.7, "Kr–C": 1.7, "Molière": 9.9}, "of_the_methods_but_Hartree–Fock": {"spread_in_%_of_r²SCAN's_distance": 0.8, "against_ZBL": "all stop the atoms closer together"}}, {"energy_eV": 300, "distance_Å": {"r²SCAN": 0.748, "LDA": 0.745, "PBE0": 0.748, "ωB97M-V": 0.748, "Hartree–Fock": 0.752, "MP2": 0.749, "CCSD(T)": 0.749, "ZBL": 0.747, "Kr–C": 0.75, "Molière": 0.817}, "formulas'_errors_in_%_of_r²SCAN's_distance": {"ZBL": -0.2, "Kr–C": 0.2, "Molière": 9.1}, "of_the_methods_but_Hartree–Fock": {"spread_in_%_of_r²SCAN's_distance": 0.5, "against_ZBL": "they disagree on the sign"}}, {"energy_eV": 1000, "distance_Å": {"r²SCAN": 0.515, "LDA": 0.513, "PBE0": 0.514, "ωB97M-V": 0.515, "Hartree–Fock": 0.515, "MP2": 0.515, "CCSD(T)": 0.515, "ZBL": 0.512, "Kr–C": 0.515, "Molière": 0.551}, "formulas'_errors_in_%_of_r²SCAN's_distance": {"ZBL": -0.5, "Kr–C": 0.2, "Molière": 7.2}, "of_the_methods_but_Hartree–Fock": {"spread_in_%_of_r²SCAN's_distance": 0.2, "against_ZBL": "all stop the atoms farther apart"}}, {"energy_eV": 3000, "distance_Å": {"r²SCAN": 0.3449, "LDA": 0.3444, "PBE0": 0.3448, "ωB97M-V": 0.3449, "Hartree–Fock": 0.3452, "MP2": 0.345, "CCSD(T)": 0.3451, "ZBL": 0.3429, "Kr–C": 0.3444, "Molière": 0.3527}, "formulas'_errors_in_%_of_r²SCAN's_distance": {"ZBL": -0.6, "Kr–C": -0.2, "Molière": 2.3}, "of_the_methods_but_Hartree–Fock": {"spread_in_%_of_r²SCAN's_distance": 0.2, "against_ZBL": "all stop the atoms farther apart"}}]}, "momentum_transfer_cross_section": {"about": "The classical scattering integral of 1 − cos θ over the impact area, at that energy in the centre-of-mass frame, by our own quadrature. A calculated curve counts only where it's positive, so the pair's attraction is left out. The nuclear stopping is the energy that the moving atom loses to one at rest, integrated over the impact area, and so is that area times half its loss in a head-on collision. It's for the elements' mean masses, and leaves out electronic stopping.", "values": [{"energy_eV": 100, "area_Å²": {"r²SCAN": 3.58, "LDA": 3.53, "PBE0": 3.58, "ωB97M-V": 3.59, "MP2": 3.58, "CCSD(T)": 3.59, "ZBL": 3.78, "Kr–C": 3.78, "Molière": 4.35}, "formulas'_errors_in_%_of_r²SCAN's_area": {"ZBL": 5.5, "Kr–C": 5.5, "Molière": 21.5}, "nuclear_stopping": {"Al on Ru": {"energy_in_the_laboratory_eV": 127, "eV_Å²": {"r²SCAN": 151.0, "ZBL": 159.0}}, "Ru on Al": {"energy_in_the_laboratory_eV": 475, "eV_Å²": {"r²SCAN": 566.0, "ZBL": 597.0}}}}, {"energy_eV": 300, "area_Å²": {"r²SCAN": 2.17, "LDA": 2.15, "PBE0": 2.17, "ωB97M-V": 2.17, "MP2": 2.17, "CCSD(T)": 2.18, "ZBL": 2.16, "Kr–C": 2.18, "Molière": 2.57}, "formulas'_errors_in_%_of_r²SCAN's_area": {"ZBL": -0.6, "Kr–C": 0.2, "Molière": 18.5}, "nuclear_stopping": {"Al on Ru": {"energy_in_the_laboratory_eV": 380, "eV_Å²": {"r²SCAN": 275.0, "ZBL": 273.0}}, "Ru on Al": {"energy_in_the_laboratory_eV": 1424, "eV_Å²": {"r²SCAN": 1030.0, "ZBL": 1020.0}}}}, {"energy_eV": 1000, "area_Å²": {"r²SCAN": 1.07, "LDA": 1.07, "PBE0": 1.07, "ωB97M-V": 1.07, "MP2": 1.07, "CCSD(T)": 1.07, "ZBL": 1.06, "Kr–C": 1.08, "Molière": 1.26}, "formulas'_errors_in_%_of_r²SCAN's_area": {"ZBL": -0.9, "Kr–C": 0.2, "Molière": 17.4}, "nuclear_stopping": {"Al on Ru": {"energy_in_the_laboratory_eV": 1267, "eV_Å²": {"r²SCAN": 452.0, "ZBL": 448.0}}, "Ru on Al": {"energy_in_the_laboratory_eV": 4746, "eV_Å²": {"r²SCAN": 1690.0, "ZBL": 1680.0}}}}, {"energy_eV": 3000, "area_Å²": {"r²SCAN": 0.514, "LDA": 0.512, "PBE0": 0.514, "ωB97M-V": 0.514, "MP2": 0.514, "CCSD(T)": 0.514, "ZBL": 0.502, "Kr–C": 0.508, "Molière": 0.559}, "formulas'_errors_in_%_of_r²SCAN's_area": {"ZBL": -2.3, "Kr–C": -1.1, "Molière": 8.8}, "nuclear_stopping": {"Al on Ru": {"energy_in_the_laboratory_eV": 3801, "eV_Å²": {"r²SCAN": 650.0, "ZBL": 635.0}}, "Ru on Al": {"energy_in_the_laboratory_eV": 14238, "eV_Å²": {"r²SCAN": 2430.0, "ZBL": 2380.0}}}}]}, "electronic_states": {"about": "In r²SCAN. The screening is the energy as a share of the bare nuclei's repulsion. The spin is the excess of electrons with one spin over those with the other, or 2S. Where S² is well over S(S + 1), the determinant mixes several spin states, and its spin needn't be the true ground state's. Other methods' spins are given where their lowest configuration's differs. A dipole is positive if the second atom's end is. The next configuration's energy is over the lowest's, and is given only where one that was run lies within 1 eV. It has to differ in its numbers of σ, π, δ or φ electrons, or of doubly filled orbitals.", "values": [{"distance_Å": 0.2, "screening": 0.253, "electrons": "23 σ, 26 π, 8 δ", "spin": 3, "S²": 3.75, "highest_filled_level_eV": -4.76, "dipole_D": 0.22, "next_configuration_eV": 0.67, "starts_tried": 10}, {"distance_Å": 0.25, "screening": 0.194, "electrons": "23 σ, 26 π, 8 δ", "spin": 3, "S²": 3.75, "highest_filled_level_eV": -4.72, "dipole_D": -0.57, "next_configuration_eV": 0.71, "starts_tried": 12}, {"distance_Å": 0.3, "screening": 0.152, "electrons": "23 σ, 26 π, 8 δ", "spin": 3, "S²": 3.75, "highest_filled_level_eV": -4.66, "dipole_D": -1.23, "next_configuration_eV": 0.69, "starts_tried": 13}, {"distance_Å": 0.35, "screening": 0.123, "electrons": "23 σ, 26 π, 8 δ", "spin": 3, "S²": 3.75, "highest_filled_level_eV": -4.57, "dipole_D": -1.82, "next_configuration_eV": 0.6, "starts_tried": 13}, {"distance_Å": 0.4, "screening": 0.101, "electrons": "25 σ, 24 π, 8 δ", "spin": 1, "S²": 0.75, "highest_filled_level_eV": -4.11, "dipole_D": -1.59, "spin_in_other_methods": {"Hartree–Fock": 3}, "next_configuration_eV": 0.43, "starts_tried": 9}, {"distance_Å": 0.45, "screening": 0.082, "electrons": "25 σ, 24 π, 8 δ", "spin": 1, "S²": 0.76, "highest_filled_level_eV": -4.07, "dipole_D": 1.28, "starts_tried": 7}, {"distance_Å": 0.5, "screening": 0.0663, "electrons": "25 σ, 24 π, 8 δ", "spin": 1, "S²": 0.76, "highest_filled_level_eV": -4.39, "dipole_D": 1.78, "starts_tried": 7}, {"distance_Å": 0.6, "screening": 0.045, "electrons": "25 σ, 24 π, 8 δ", "spin": 1, "S²": 0.87, "highest_filled_level_eV": -4.49, "dipole_D": 1.65, "next_configuration_eV": 0.07, "starts_tried": 14}, {"distance_Å": 0.7, "screening": 0.032, "electrons": "24 σ, 25 π, 8 δ", "spin": 1, "S²": 1.13, "highest_filled_level_eV": -4.4, "dipole_D": 2.17, "next_configuration_eV": 0.63, "starts_tried": 14}, {"distance_Å": 0.8, "screening": 0.023, "electrons": "24 σ, 25 π, 8 δ", "spin": 1, "S²": 0.76, "highest_filled_level_eV": -3.91, "dipole_D": 1.4, "next_configuration_eV": 0.71, "starts_tried": 14}, {"distance_Å": 0.9, "screening": 0.0165, "electrons": "25 σ, 24 π, 8 δ", "spin": 1, "S²": 0.77, "highest_filled_level_eV": -3.64, "dipole_D": 0.55, "next_configuration_eV": 0.15, "starts_tried": 7}, {"distance_Å": 1.0, "screening": 0.0115, "electrons": "25 σ, 24 π, 8 δ", "spin": 1, "S²": 0.76, "highest_filled_level_eV": -3.66, "dipole_D": 1.7, "next_configuration_eV": 0.87, "starts_tried": 6}, {"distance_Å": 1.1, "screening": 0.00789, "electrons": "25 σ, 24 π, 8 δ", "spin": 1, "S²": 0.76, "highest_filled_level_eV": -3.82, "dipole_D": 2.26, "starts_tried": 14}, {"distance_Å": 1.2, "screening": 0.00536, "electrons": "25 σ, 24 π, 8 δ", "spin": 1, "S²": 0.76, "highest_filled_level_eV": -4.25, "dipole_D": 1.79, "starts_tried": 14}, {"distance_Å": 1.3, "screening": 0.0036, "electrons": "25 σ, 24 π, 8 δ", "spin": 1, "S²": 0.76, "highest_filled_level_eV": -3.68, "dipole_D": 1.13, "spin_in_other_methods": {"Hartree–Fock": 3}, "next_configuration_eV": 0.2, "starts_tried": 18}, {"distance_Å": 1.4, "screening": 0.00229, "electrons": "26 σ, 24 π, 7 δ", "spin": 1, "S²": 0.76, "highest_filled_level_eV": -3.95, "dipole_D": 1.15, "spin_in_other_methods": {"Hartree–Fock": 3}, "next_configuration_eV": 0.47, "starts_tried": 17}, {"distance_Å": 1.5, "screening": 0.00136, "electrons": "26 σ, 24 π, 7 δ", "spin": 1, "S²": 0.78, "highest_filled_level_eV": -4.02, "dipole_D": 0.65, "next_configuration_eV": 0.98, "starts_tried": 14}, {"distance_Å": 1.6, "screening": 0.00069, "electrons": "26 σ, 24 π, 7 δ", "spin": 1, "S²": 0.81, "highest_filled_level_eV": -3.81, "dipole_D": 0.49, "spin_in_other_methods": {"Hartree–Fock": 3}, "next_configuration_eV": 0.85, "starts_tried": 14}, {"distance_Å": 1.8, "screening": -0.00012, "electrons": "26 σ, 24 π, 7 δ", "spin": 1, "S²": 0.99, "highest_filled_level_eV": -3.69, "dipole_D": 0.74, "spin_in_other_methods": {"Hartree–Fock": 3}, "next_configuration_eV": 0.33, "starts_tried": 18}, {"distance_Å": 2.0, "screening": -0.000505, "electrons": "26 σ, 24 π, 7 δ", "spin": 1, "S²": 1.23, "highest_filled_level_eV": -3.67, "dipole_D": 1.01, "spin_in_other_methods": {"PBE0": 3, "Hartree–Fock": 3, "MP2": 3, "CCSD(T)": 3}, "next_configuration_eV": 0.05, "starts_tried": 17}]}, "convergence_with_the_basis": [{"distance_Å": 0.35, "r²SCAN_eV": {"double_zeta": 2925.4, "triple_zeta": 2895.2, "quadruple_zeta": 2892.6}, "triple_over_quadruple_in_%": 0.1}, {"distance_Å": 0.8, "r²SCAN_eV": {"double_zeta": 239.3, "triple_zeta": 237.1, "quadruple_zeta": 236.7}, "triple_over_quadruple_in_%": 0.2}, {"distance_Å": 1.2, "r²SCAN_eV": {"double_zeta": 37.36, "triple_zeta": 36.76, "quadruple_zeta": 36.7}, "triple_over_quadruple_in_%": 0.2}, {"distance_Å": 1.6, "r²SCAN_eV": {"double_zeta": 3.698, "triple_zeta": 3.554, "quadruple_zeta": 3.546}, "triple_over_quadruple_in_%": 0.2}], "against_VASP": {"about": "How close VASP's PAW files can come. These are other runs than those above: r²SCAN without spin and with Fermi smearing of 0.3 eV, for the pair and its atoms, so that both codes treat spin and occupations alike. The values are free energies. VASP had its PBE-made files, a cubic box of 11 Å and the stated cutoff. Its error is against PySCF with all electrons, and includes those of its frozen cores, its overlapping spheres, its cutoff and its box, and that of PySCF's basis. The box's reached 3.5% in tests with Cs, at 3 eV. VASP's error is given as a percentage only where the all-electron repulsion is over 3 eV. A null is a run that didn't converge or finish, as VASP's may not where its spheres overlap far.", "values": [{"distance_Å": 0.8, "all_electrons_eV": 235.7, "VASP_eV": {"Al and Ru at 400 eV": 45.72, "Al and Ru_pv at 400 eV": 80.17, "Al_sv_GW and Ru_sv_GW at 900 eV": null}, "error_in_%": {"Al and Ru at 400 eV": -80.6, "Al and Ru_pv at 400 eV": -66.0}}, {"distance_Å": 0.9, "all_electrons_eV": 149.3, "VASP_eV": {"Al and Ru at 400 eV": 32.11, "Al and Ru_pv at 400 eV": 56.74, "Al_sv_GW and Ru_sv_GW at 900 eV": null}, "error_in_%": {"Al and Ru at 400 eV": -78.5, "Al and Ru_pv at 400 eV": -62.0}}, {"distance_Å": 1.0, "all_electrons_eV": 93.57, "VASP_eV": {"Al and Ru at 400 eV": 24.04, "Al and Ru_pv at 400 eV": 42.1, "Al_sv_GW and Ru_sv_GW at 900 eV": 58.76}, "error_in_%": {"Al and Ru at 400 eV": -74.3, "Al and Ru_pv at 400 eV": -55.0, "Al_sv_GW and Ru_sv_GW at 900 eV": -37.2}}, {"distance_Å": 1.1, "all_electrons_eV": 57.98, "VASP_eV": {"Al and Ru at 400 eV": 18.68, "Al and Ru_pv at 400 eV": 31.76, "Al_sv_GW and Ru_sv_GW at 900 eV": 47.27}, "error_in_%": {"Al and Ru at 400 eV": -67.8, "Al and Ru_pv at 400 eV": -45.2, "Al_sv_GW and Ru_sv_GW at 900 eV": -18.5}}, {"distance_Å": 1.2, "all_electrons_eV": 35.64, "VASP_eV": {"Al and Ru at 400 eV": 14.44, "Al and Ru_pv at 400 eV": 23.39, "Al_sv_GW and Ru_sv_GW at 900 eV": 33.24}, "error_in_%": {"Al and Ru at 400 eV": -59.5, "Al and Ru_pv at 400 eV": -34.4, "Al_sv_GW and Ru_sv_GW at 900 eV": -6.7}}, {"distance_Å": 1.3, "all_electrons_eV": 21.49, "VASP_eV": {"Al and Ru at 400 eV": 10.66, "Al and Ru_pv at 400 eV": 16.27, "Al_sv_GW and Ru_sv_GW at 900 eV": 21.51}, "error_in_%": {"Al and Ru at 400 eV": -50.4, "Al and Ru_pv at 400 eV": -24.3, "Al_sv_GW and Ru_sv_GW at 900 eV": 0.1}}, {"distance_Å": 1.4, "all_electrons_eV": 12.31, "VASP_eV": {"Al and Ru at 400 eV": 7.222, "Al and Ru_pv at 400 eV": 10.39, "Al_sv_GW and Ru_sv_GW at 900 eV": 12.59}, "error_in_%": {"Al and Ru at 400 eV": -41.3, "Al and Ru_pv at 400 eV": -15.6, "Al_sv_GW and Ru_sv_GW at 900 eV": 2.3}}, {"distance_Å": 1.5, "all_electrons_eV": 6.332, "VASP_eV": {"Al and Ru at 400 eV": 4.191, "Al and Ru_pv at 400 eV": 5.795, "Al_sv_GW and Ru_sv_GW at 900 eV": 6.521}, "error_in_%": {"Al and Ru at 400 eV": -33.8, "Al and Ru_pv at 400 eV": -8.5, "Al_sv_GW and Ru_sv_GW at 900 eV": 3.0}}, {"distance_Å": 1.6, "all_electrons_eV": 2.458, "VASP_eV": {"Al and Ru at 400 eV": 1.669, "Al and Ru_pv at 400 eV": 2.388, "Al_sv_GW and Ru_sv_GW at 900 eV": 2.557}}, {"distance_Å": 1.8, "all_electrons_eV": -1.627, "VASP_eV": {"Al and Ru at 400 eV": -1.674, "Al and Ru_pv at 400 eV": -1.58, "Al_sv_GW and Ru_sv_GW at 900 eV": -1.605}}, {"distance_Å": 2.0, "all_electrons_eV": -3.129, "VASP_eV": {"Al and Ru at 400 eV": -3.107, "Al and Ru_pv at 400 eV": -3.108, "Al_sv_GW and Ru_sv_GW at 900 eV": -3.127}}]}, "notes_on_the_results": {"doubts": ["CCSD(T) isn't given at 1.8 Å, where its two bases seem to have ended in unlike determinants.", "At 0.7 Å a coupled-cluster amplitude is over 0.25, so one determinant describes the pair poorly, and MP2 and CCSD(T) are less sure there."]}, "run_times": ["a free atom's levels in PySCF, in r²SCAN and then Hartree–Fock, to choose its frozen core, 2 runs (1 atoms): 2 to 31 s each on 16 vCPUs (AMD EPYC).", "all-electron runs of a free atom in PySCF: a search of its configurations in r²SCAN, and then LDA, PBE0, ωB97M-V, Hartree–Fock, MP2 and CCSD(T), 2 runs (1 atoms): 10 to 129 s each on 16 vCPUs (AMD EPYC).", "all-electron runs of the pair at each distance in PySCF: a search of its configurations in r²SCAN, and then LDA, PBE0, ωB97M-V, Hartree–Fock, MP2 and CCSD(T) (2 atoms): 2,297 s on 32 vCPUs (AMD EPYC).", "a search of the pair's configurations, in all-electron Hartree–Fock in PySCF (2 atoms): 1,005 s on 16 vCPUs (AMD EPYC).", "all-electron runs of a free atom in PySCF, from each high-spin filling of its s and d orbitals: r²SCAN, LDA, PBE0, ωB97M-V, Hartree–Fock, MP2 and CCSD(T) (1 atoms): 512 s on 16 vCPUs (AMD EPYC).", "all-electron r²SCAN single points without spin in PySCF, of the pair and its atoms (2 atoms): 127 s on 16 vCPUs (Intel Xeon)."]}